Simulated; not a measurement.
{"formula": "CsRbAs2S4", "space_group": "C2", "property": "effective masses", "method": {"name": "r²SCAN+rVV10 without spin–orbit coupling or phonons, as the bare bands' conductivity masses, averaged over each edge's carriers at 300 K", "program": "The DFT code and BoltzTraP2 26.3.1", "known_error": "We have no test on bands as narrow as its holes', whose masses depend strongly on the functional, and whose real carriers often hop as small polarons, while in our tests the electrons' masses of 12 semiconductors were 8% off HSE06's."}, "notes": ["A carrier's mass is the harmonic mean over directions.", "The distance to the next band is the least at one k-point, among the states within 0.1 eV of the edge.", "Coordinates of k are in the reciprocal axes of the conventional cell.", "The remaining notes are on the crystal's structure and ground state.", "The gap in r²SCAN+rVV10 is typically 20 to 30% too narrow, by our tests."], "caution": "Some of these results are doubtful; see the notes after them.", "values": {"electron_mass_mₑ": 0.83, "electron_masses_by_direction_mₑ": {"along b": 0.58, "along a": 0.61, "normal to the ab plane": 4.1}, "electron_density_of_states_mass_mₑ": 1.6, "effective_density_of_conduction_states_at_300_K_per_cm3": 5e+19, "conduction_bottom_at": "near k = (0.07, 1, −0.29)", "distance_to_the_next_conduction_band_eV": 0.13, "hole_mass_mₑ": 4.7, "hole_masses_by_direction_mₑ": {"along c": 1.9, "normal to the bc plane": 11, "along b": 32}, "hole_density_of_states_mass_mₑ": 12, "effective_density_of_valence_states_at_300_K_per_cm3": 1.1e+21, "valence_top_at": "near k = (0.38, 0.48, −0.18)", "distance_to_the_next_valence_band_eV": 0.18}, "structure": {"cell": {"a": 8.469, "b": 10.552, "c": 6.478, "beta": 116.68}, "sites": [["Cs", "2a", 0, 0, 0], ["Rb", "2b", 0, 0.3247, 0.5], ["As", "2a", 0, 0.5998, 0], ["As", "2b", 0, 0.728, 0.5], ["S", "4c", 0.1925, 0.6015, 0.449], ["S", "4c", 0.1941, 0.7255, 0.9508]], "relaxed_in": "r²SCAN+rVV10", "starting_structure": "a calculated one from the Open Quantum Materials Database"}, "ground_state": {"method": "r²SCAN+rVV10", "program": "dft", "energy_above_hull_meV_per_atom": 60, "magnetic_order": "none"}, "notes_on_the_results": {"notes": ["HSE06 puts the valence top near k = (0.15, 1, −0.1), so the holes' masses may differ from these."]}, "run_times": {"this_property": ["r²SCAN+rVV10 single point with band energies, 5 runs (8 atoms, 36 k-points): from 6 s (bands at 250 k-points) to 14 s (bands at 288 k-points) on 16 vCPUs, summing to 47 s.", "r²SCAN+rVV10 single point with band energies (8 atoms, 36 k-points, bands at 2 k-points): 8 s on 4 vCPUs (Intel Xeon).", "BoltzTraP2, band interpolation and Boltzmann transport (8 atoms, 4 bands, 574 irreducible k-points): 6 s on 4 vCPUs (Intel Xeon).", "Together these used 13 vCPU-minutes."]}}